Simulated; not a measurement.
{"formula": "SrZrZn4", "space_group": "P6/mmm", "property": "orbital make-up of the electronic states", "method": {"name": "r²SCAN, with Löwdin's projections of the states", "program": "our DFT code", "known_error": "In our tests on 61 crystals, our DFT code and VASP agreed within 0.05 eV on a centre and 1 point on a share nine times in ten, but another choice of orbitals often changes a share by 10 to 60% of itself, and typically moves a centre by 0.1 eV, or by 0.3 for an early metal's d and 0.7 for a metal's p."}, "notes": ["Our DFT code projects the states on free atoms' orbitals, made orthogonal by Löwdin's method, and our own script averages over energy, so counts and shares are approximate.", "A shell's centre is the mean energy of the middle 80% of its filled states, over all its element's atoms, and its marks are the means around their 10% and 90% points. Its count includes its share of the bonds, so a formally empty shell has one too.", "In our tests against measurement (in arXiv:1505.05245 and arXiv:2007.11150), r²SCAN put the d states of Zn and Cd 1.6 to 3.2 eV too high.", "Energies are from the Fermi level, and states are counted down to −17 eV. A shell may have gaps between its marks, so its centre is a mean and needn't be a level. Weight in a distant band can pull a mark far out, and the centre too.", "Densities of states are of both spins, and are converged to about 5%, except beside narrow peaks and in dips. Those at the Fermi level are averaged over about 0.1 eV, so beside a steep edge they take in its tail.", "The rest of the states lies in shells that aren't named, such as most elements' outer s, or in no orbital, as between the atoms. Most metals' empty p shells aren't projected on, so their neighbours' counts and shares take in part of that weight.", "The empty d shell of Sr is projected on for the shares, and not for the counts.", "The d shell of Sr is wide enough to take in part of the neighbours' states, so its weight at the Fermi level can be too high."], "structure": {"cell": {"a": 4.385, "c": 7.477}, "sites": [["Sr", "1a", 0, 0, 0], ["Zr", "1b", 0, 0, 0.5], ["Zn", "4h", "1/3", "2/3", 0.3138]], "relaxed_in": "r²SCAN", "starting_structure": "a guess, made by putting other elements into another crystal's structure, and relaxing or resizing it with learned potentials"}, "values": {"filled_shells": {"Zr 4d": {"electrons_per_atom": 3.9, "centre_eV": -1.85, "lower_mark_eV": -5.6, "upper_mark_eV": -0.4}, "Zn 3d": {"electrons_per_atom": 10.0, "centre_eV": -7.3, "lower_mark_eV": -7.7, "upper_mark_eV": -6.8}}, "states_at_the_fermi_level_per_eV_per_atom": 0.38, "mean_states_per_eV_per_atom_in_ranges_from_the_fermi_level": {"−1.5 to 0 eV": 0.59, "−0.3 to 0 eV": 0.43, "0 to 0.3 eV": 0.37, "0 to 1.5 eV": 0.48}, "shares_at_the_fermi_level_percent": {"Zr 4d": 39, "Sr 4d": 26, "Zn 3d": 2, "the rest": 33}, "states_at_the_fermi_level_per_eV_per_atom_of_its_element": {"Sr 4d": 0.6, "Zr 4d": 0.89, "Zn 3d": 0.009}}, "ground_state": {"method": "r²SCAN", "program": "our DFT code", "energy_above_hull_meV_per_atom": 0, "magnetic_order": "none"}, "notes_on_the_results": {"notes": ["Within 1.5 eV of the Fermi level the density of states, per eV and atom and averaged over about 0.1 eV, is highest (1.01) at −1.00 eV. It stays above half of that from −1.23 to −0.33 eV. Within 1.5 eV of the Fermi level it is lowest (0.30) at the lower end of that range."]}, "run_times": {"this_property": ["Our DFT code, r²SCAN single point with density of states, 2 runs (6 atoms, 405 k-points, 2,601-point k-mesh for the density of states): 21 s each on 4 vCPUs (AMD EPYC).", "Of these, the runs added for the analysis of the shells (methods run: r²SCAN) used 84 vCPU-seconds.", "Of these, the runs added for the analysis of the Fermi level (methods run: r²SCAN) used 84 vCPU-seconds.", "A calculation may also rest on runs that weren't added for it."]}}